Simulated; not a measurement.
{"formula": "BaSr4O5", "space_group": "C2/m", "property": "core-level binding energy in X-ray photoemission", "of": {"line": "Sr 3d5/2"}, "method": {"name": "HSE06 without the valence electrons' spin–orbit coupling, with a core electron taken out of one atom in a supercell of 50 atoms, and the valence electrons relaxed (ΔSCF)", "program": "dft", "known_error": "In our tests without moments, this calculation in HSE06 put 15 measured lines of elements past Ti too low by 0.4 to 2.8 eV, so only differences between one element's crystals should be set against measurements."}, "notes": ["The hole leaves the supercell charged. The DFT code adds 0.59 eV for its periodic images, with the electrons' permittivity of 3.6 that it gives in r²SCAN.", "Counted from the valence band's top, an energy tells as much of that top as of the atom's charge, and a spectrum that is counted from the Fermi level would lie higher.", "The sites of Sr are numbered as the structure lists them, and a value without a site is the mean over its atoms.", "The energies are the calculation's own, with no measured line to set their scale. In the supercell, the DFT code's search for a lower state of the electrons was off. Satellites, vibrations and surfaces are left out.", "The remaining notes are on the crystal's structure and ground state.", "The gap in r²SCAN is typically 20 to 30% too narrow, by our tests."], "values": {"binding_energy_from_the_valence_band_top_eV": 129.39, "binding_energy_from_the_valence_band_top_by_site_eV": {"Sr1": 129.38, "Sr2": 129.4}, "counted_from": "the valence band's top"}, "structure": {"cell": {"a": 12.295, "b": 3.698, "c": 9.095, "beta": 119.55}, "sites": [["Ba", "2a", 0, 0, 0], ["Sr", "4i", 0.1982, 0, 0.7963], ["Sr", "4i", 0.399, 0, 0.5952], ["O", "2c", 0, 0, 0.5], ["O", "4i", 0.2038, 0, 0.309], ["O", "4i", 0.3943, 0, 0.108]], "relaxed_in": "r²SCAN", "starting_structure": "a calculated one from the Alexandria database"}, "ground_state": {"method": "r²SCAN", "program": "dft", "energy_above_hull_meV_per_atom": 17, "magnetic_order": "none"}, "notes_on_the_results": {"notes": ["The same calculation in plain r²SCAN gives a mean of 131.43 eV. Part of that difference is the core's own, and alike in all of the element's crystals."]}, "run_times": {"this_property": ["HSE06 single point (10 atoms, 20 k-points): 6 s on 16 vCPUs (Intel Xeon).", "r²SCAN DFPT permittivity and Born charges with their ground state (10 atoms, 54 k-points, further k-points of its own for the field's response): 12 s on 16 vCPUs (Intel Xeon).", "pydefect, image-charge correction: 2 s on 4 vCPUs (AMD EPYC).", "HSE06 ΔSCF core-level binding energy from a ground state and a spin-polarised core-hole run, 2 runs (50 atoms, 4 k-points): 13 to 15 min each on 16 vCPUs (Intel Xeon).", "r²SCAN single point (10 atoms, 20 k-points): 4 s on 4 vCPUs (AMD EPYC).", "r²SCAN ΔSCF core-level binding energy from a ground state and a spin-polarised core-hole run, 2 runs (50 atoms, 4 k-points): 54 s to 2.0 min each on 16 vCPUs (Intel Xeon).", "Together these used 8.4 vCPU-hours."]}}